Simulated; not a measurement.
{"formula": "CaYIn", "space_group": "P3m1", "property": "Bader charges", "method": {"name": "r²SCAN, with Bader's analysis of the density", "program": "our DFT code", "known_error": "In our tests on over 100 crystals, our DFT code's and VASP's mean charges of an element differed by 0.01 e in the median, and by about 0.3 e at most, in perchlorates, where our DFT code's match a calculation with all the electrons."}, "notes": ["A Bader charge is not an oxidation state: in a salt it's usually smaller, and in an alloy it also counts how the atoms share the space.", "Our own script averages the atoms' charges, and gives any maximum of the density on a bond between two like atoms of a non-metal or metalloid to those atoms.", "Electrons between the atoms, as in an electride, count as an atom's unless the density has a maximum there."], "caution": "The crystal's structure or ground state is in some doubt; see the notes after the results.", "values": {"mean_charges_e": {"Ca": 1.24, "Y": 1.28, "In": -2.52}, "mean_basin_volumes_Å3": {"Ca": 16.3, "Y": 21.8, "In": 50.4}}, "structure": {"cell": {"a": 5.368, "c": 7.094}, "sites": [["Ca", "1a", 0, 0, 0], ["Ca", "1b", "1/3", "2/3", 0.2374], ["Y", "1a", 0, 0, 0.4968], ["Y", "1c", "2/3", "1/3", 0.7538], ["In", "1b", "1/3", "2/3", 0.7357], ["In", "1c", "2/3", "1/3", 0.2647]], "relaxed_in": "r²SCAN", "starting_structure": "a calculated one from the Alexandria database"}, "ground_state": {"method": "r²SCAN", "program": "our DFT code", "energy_above_hull_meV_per_atom": 36, "magnetic_order": "none"}, "notes_on_the_results": {"notes": ["The remaining notes are on the crystal's structure and ground state.", "The crystal lies 36 meV per atom above another structure of this formula, one from OQMD in space group P6_3/mmc."]}, "run_times": {"this_property": ["Our DFT code, r²SCAN single point with Bader charges (6 atoms, 486 k-points): 20 s on 4 vCPUs (AMD EPYC)."]}}